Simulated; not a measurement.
{"formula": "CoNi2Pt", "space_group": "P4/mmm", "property": "relaxed structure and formation energy", "method": {"name": "r²SCAN", "program": "dft", "known_error": "On magnetic metals in our tests, it missed measured formation enthalpies by 0.08 eV per atom and volumes by 2% on average. Its competing phases and elements may have used any of our builds. Put on one zero, their energies agreed within 0.13 meV per atom in nine of ten, but about one magnetic run in fifty ended in another state."}, "notes": ["A learned potential took the relaxation's first steps, and DFT finished it. No distortion of lower symmetry was looked for, except any that an order of spins or orbitals brings, so the crystal may be unstable against one.", "The values with spin–orbit coupling rest on a further run, with no atom moved and the spins started along c. All the others leave it out.", "The hull is built from a list of measured and predicted phases of these elements, in the same method. Most of those were relaxed by a learned potential and then loosely by DFT, which in a few left the potential's cell as it was.", "In our tests the cohesive energies of 22 transition metals missed by 0.4 eV per atom on average, and a compound carries its elements' errors in proportion.", "The states at the Fermi level are averaged over about 0.1 eV.", "The formation energy is relative to ferromagnetic fcc Co (lower in r²SCAN than its usual form), ferromagnetic fcc Ni and fcc Pt.", "r²SCAN puts the magnetic metals Cr, Fe and Co too low in energy beside many of their compounds, so one that has been made can seem unstable, most of all where that element is among its competing phases. In our tests, the formation energies of CoSb, Co₂P, Zr₂Co, HfCo₂, FeGe, FeSi and Cr₃Si lay about 0.1 to 0.2 eV per atom above measured ones, but those of Pt's alloys with Cr or Fe (CrPt₃, FePt, FePt₃ and Fe₃Pt) lay about as far below.", "r²SCAN can give a metal moments that are too large, or that the real one lacks, and can choose the wrong order."], "values": {"formation_energy_eV_per_atom": -0.09, "energy_above_hull_meV_per_atom": 14, "cohesive_energy_eV_per_atom": 5.02, "band_gap_eV": 0.0, "states_at_fermi_level_per_eV_per_atom": 0.9, "unenhanced_sommerfeld_coefficient_mJ_per_K2_per_mol_of_atoms": 2.13, "density_g_per_cm3": 12.84, "volume_Å3_per_atom": 12.01, "magnetic_order": "ferromagnetic", "kind_of_order_is_decided_in_this_method": true, "net_moment_μB_per_formula_unit": 4.05, "formation_energy_with_spin_orbit_eV_per_atom": -0.087, "band_gap_with_spin_orbit_eV": 0.0, "states_at_fermi_level_with_spin_orbit_per_eV_per_atom": 0.9, "dimensions_of_bonding": 3, "is_polar": false, "nearest_neighbours_Å": {"Co–Pt": 2.56, "Ni–Ni": 2.56}, "neighbours": {"Co": "4 Pt at 2.56 Å and 8 Ni at 2.57 Å [cuboctahedron]", "Ni": "4 Ni at 2.56 Å, 4 Co at 2.57 Å and 4 Pt at 2.57 Å [cuboctahedron]", "Pt": "4 Co at 2.56 Å and 8 Ni at 2.57 Å [cuboctahedron]"}, "shortest_distances_of_other_pairs_Å": {"Co–Co": 3.62, "Pt–Pt": 3.62}, "lowest_mixture_of_other_formulas": [{"formula": "Ni3Pt", "space_group": "Pm-3m", "share_of_atoms": 0.5, "formation_energy_eV_per_atom": -0.09, "structure_is_from": "the Materials Project"}, {"formula": "Co2NiPt", "space_group": "Cmcm", "share_of_atoms": 0.5, "formation_energy_eV_per_atom": -0.117, "structure_is_from": "our own calculations"}], "energy_above_that_mixture_meV_per_atom": 14}, "structure": {"cell": {"a": 3.624, "c": 3.658}, "sites": [["Co", "1a", 0, 0, 0], ["Ni", "2e", 0, 0.5, 0.5], ["Pt", "1c", 0.5, 0.5, 0]], "relaxed_in": "r²SCAN", "before_relaxation": {"source": "a calculated one from the Alexandria database", "space_group": "P4/mmm", "cell": {"a": 3.66, "c": 3.669}, "sites": [["Co", "1a", 0, 0, 0], ["Ni", "2e", 0, 0.5, 0.5], ["Pt", "1c", 0.5, 0.5, 0]]}}, "notes_on_the_results": {"notes": ["Another structure of this formula, one from Alexandria in space group I-4m2, lies 5 meV per atom above the crystal, which counts as a tie, and has nearly the same volume."]}, "run_times": {"relaxation_and_ground_state": ["The learned potential PET-OMat, first guess at the structure, which DFT may not use (4 atoms): 6 s on 4 vCPUs (AMD EPYC).", "r²SCAN single point, 14 runs: from 6 s (4 atoms, 200 k-points, spin-polarised) to 32 s (8 atoms, 7×7×7 k-mesh, spin-polarised, light settings) on 4 vCPUs (AMD EPYC), summing to 3.2 min.", "r²SCAN single point (8 atoms, 900 k-points, spin-polarised): 21 s on 16 vCPUs (AMD EPYC).", "r²SCAN relaxation (4 atoms, 700 k-points, spin-polarised, 5 steps): 16 s on 4 vCPUs (AMD EPYC).", "r²SCAN relaxation, 2 runs (spin-polarised): 20 s (4 atoms, 4,212 k-points, 5 steps) and 23 s (8 atoms, 900 k-points, 4 steps) on 16 vCPUs (AMD EPYC).", "r²SCAN single point (8 atoms, 384 k-points, spin-polarised, light settings): 74 s on 4 vCPUs (AMD EPYC).", "r²SCAN relaxation (8 atoms, 392 k-points, spin-polarised, 6 steps): 61 s on 16 vCPUs (AMD EPYC).", "r²SCAN single point with band energies (4 atoms, 4,212 k-points, bands at 382 k-points, spin-polarised): 11 s on 16 vCPUs (AMD EPYC).", "r²SCAN single point with density of states (4 atoms, 2,662 k-points, spin-polarised): 18 s on 4 vCPUs (AMD EPYC).", "r²SCAN+SOC single point with density of states (4 atoms, 2,662 k-points): 27 s on 16 vCPUs (AMD EPYC).", "Together these used 64 vCPU-minutes."]}}